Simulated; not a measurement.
{"formula": "Sr3Ce2PuAs6", "space_group": "C2/m", "property": "effective masses", "method": {"name": "r²SCAN+rVV10 without spin–orbit coupling or phonons, as the bare bands' conductivity masses, averaged over each edge's carriers at 300 K", "program": "The DFT code and BoltzTraP2 26.3.1", "known_error": "We have no test on magnets or on bands as narrow as its electrons', whose masses depend strongly on the functional, and whose real carriers often hop as small polarons."}, "notes": ["A carrier's mass is the harmonic mean over directions.", "The distance to the next band is the least at one k-point, among the states within 0.1 eV of the edge.", "The masses are averaged over magnetic domains.", "The moments are held in their order, which a real crystal may have lost at 300 K. Another order, even of nearly the same energy, can halve or double a heavy mass.", "Values are capped at 50 mₑ. A heavier mass is only rough, and the interpolation's noise can make it far too light.", "In reality an actinide's 5f bands are much changed by spin–orbit coupling and by correlation, which are left out, so the figures for any edge that is made of them are only a rough guide.", "The remaining notes are on the crystal's structure and ground state.", "r²SCAN leaves the 4f electron of trivalent Ce at the Fermi level, which can make an insulator a metal. A partly filled 4f shell has several states in r²SCAN, and a calculation can end in one that is up to 0.1 eV per atom above the lowest.", "A partly filled 5f shell has several states in r²SCAN, and a calculation can end in one that is up to 0.1 eV per atom above the lowest, with another gap and another ranking of the magnetic orders.", "r²SCAN+rVV10 can choose the wrong magnetic order, or give one to a crystal that really has none."], "caution": "Some of these results are doubtful; see the notes after them.", "structure": {"cell": {"a": 7.426, "b": 12.879, "c": 7.492, "beta": 109.34}, "sites": [["Sr", "2a", 0, 0, 0], ["Sr", "4g", 0, 0.3329, 0], ["Ce", "4h", 0, 0.1666, 0.5], ["Pu", "2d", 0, 0.5, 0.5], ["As", "4i", 0.2425, 0, 0.7198], ["As", "8j", 0.2386, 0.3343, 0.7198]], "relaxed_in": "r²SCAN+rVV10", "starting_structure": "a calculated one from the Alexandria database"}, "values": {"electron_mass_mₑ": 39, "electron_masses_by_direction_mₑ": {"along b": 24, "at 3° from [101]": 49, "at 3° from [10−1]": "over 50"}, "electron_density_of_states_mass_mₑ": 12, "effective_density_of_conduction_states_at_300_K_per_cm3": 1e+21, "distance_to_the_next_conduction_band_of_its_spin_eV": 0.06, "hole_mass_mₑ": 1.4, "hole_masses_by_direction_mₑ": {"along b": 1.1, "at 12° from a": 1.6, "at 12° from the normal to the ab plane": 1.9}, "hole_density_of_states_mass_mₑ": 1.4, "effective_density_of_valence_states_at_300_K_per_cm3": 4.2e+19, "distance_to_the_next_valence_band_of_its_spin_eV": 0.08}, "ground_state": {"method": "r²SCAN+rVV10", "program": "dft", "energy_above_hull_meV_per_atom": 5, "magnetic_order": "antiferromagnetic"}, "notes_on_the_results": {"notes": ["Electrons: 23.9 mₑ along b, 49.1 at 3° from [101] and 68 at 3° from [10−1], with a harmonic mean of 39.0. Their density-of-states mass, with all bands and valleys, is 11.8 mₑ. At the edge's own wavevector, the next band of its spin lies 0.11 eV higher. Among the states within 0.1 eV of the edge, that vertical distance falls to about 0.06 eV.", "The conduction band may be cerium's 4f, which r²SCAN misplaces.", "The magnetic cell is twice as large as the crystal's primitive cell. That folds the bands, so the next band can be the same one, brought from another wavevector.", "The remaining notes are on the crystal's structure and ground state.", "The ground state's moments on plutonium are the spins alone, without the orbital moments that spin–orbit coupling brings. The real moments on plutonium, and their order, may be quite different, or they may vanish.", "The ground state's band edges weren't searched for again with spin–orbit coupling, so its gap with that may be too wide.", "In r²SCAN+rVV10, a gap as narrow as this crystal's is often half the real one, or less.", "Its Ce comes out tetravalent, with no moment, which is doubtful in a compound without N, O, F or Cl: in our tests Ce was trivalent in all 30 such compounds that had a gap and a measured structure, though most of their formulas ask for that. So the real crystal, if it exists, may have moments on Ce, and then a narrower gap or none, whatever the method's usual error."]}, "run_times": {"this_property": ["r²SCAN+rVV10 single point with band energies, 5 runs (24 atoms, 90 k-points, spin-polarised): from 15 min (bands at 46 k-points) to 38 min (bands at 320 k-points) on 32 vCPUs (Intel Xeon), summing to 1.8 h.", "BoltzTraP2, band interpolation and Boltzmann transport (24 atoms, 50 bands, 573 irreducible k-points): 12 s on 4 vCPUs (Intel Xeon).", "Together these used 59 vCPU-hours."]}}